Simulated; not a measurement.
{"title": "The residual resistivity of CoSi2 (fluorite) with B on sites of Si, 12.1 for each 100 of all its sites, which is 18% of its Si sites", "composition, at.%": {"Co": 33.3, "Si": 54.6, "B": 12.1}, "the perfect crystal": "CoSi2 (fluorite), Fm-3m (225)", "series": ["The residual resistivity of CoSi2 (fluorite) with B on sites of Si", "The residual resistivity of CoSi2 (fluorite) with defects, about 12 for each 100 of all the crystal's sites", "The residual resistivity of silicides with B on sites of Si, about 12 for each 100 of all the crystal's sites"], "method": "The Kubo–Greenwood formula, summed by our own script on the levels and velocities of plane-wave PAW DFT in VASP 6.6.1, in r²SCAN, PBEsol and LDA, all on structures that PBEsol relaxed at 520 eV on 2×2×2 k-points. Each method has one self-consistent run on each cell, on 8 other inequivalent k-points, at 400 eV, with a Gaussian smearing of 0.1 eV and the PBE PAW datasets B, Si and Co. These cells have no spin, since PBEsol, begun with parallel moments, had kept none over 0.15 μB by the end of its relaxation, though its iterations can lose weak ones. A periodic cell conducts perfectly by itself, so each one's conductivity, as a mean over directions, was summed with an added scattering rate η of 0.1 to 0.5 eV (a Lorentzian's half width), and fitted to 1/(ρ + aη) + cη. The result is the cells' mean ρ, and the extrapolation is our own. The atoms are at rest, so it leaves out phonons, as well as grain boundaries, surfaces, spin–orbit coupling and localisation beyond the cell.", "structures found by": "Three supercells of different shapes each had 69 Co and 138 Si sites. In each, 25 random Si atoms were replaced by B. Each cell was shaken and relaxed on the learned potential PET-MAD, and PBEsol then relaxed its atoms and its cell. The disorder is frozen in, and wasn't annealed. We didn't calculate whether the crystal would hold so much, or would hold it in this form, so a real film may instead have other defects, clusters or a second phase.", "our tests": "We compared about 680 of our results with about 3 defects for each 100 sites, in PBEsol, with the dilute limit by another method and program, which they needn't match exactly. In hosts with ample carriers, about 530 defects with no spin gave a median of 0.99 times that limit, with four fifths between 0.78 and 1.22 times, and all between 0.3 and 2.5. Another 70 weak scatterers, whose limit is under 5 µΩ·cm, gave 0.8 to 2.3 times, and 34 that were run with spin 0.2 to 1.9. In semimetals and other hosts with few carriers, 46 gave 0.1 to 3.3 times. That leaves out the cases that we call unresolved and ten whose guests lay in another place, and no larger amount was compared. The functionals share these errors, so their spread is no bound on them.", "lab check": "This method narrowly passed its lab check on crystals. r²SCAN (or PBEsol, for three with moments) was off by a factor of 1.32 on average, where our limit for passing is 1.35, against the measured residual resistivities of 21 crystals with 2 to 26% of vacancies or solutes. It gave 0.6 to 1.3 times the measured value, but 3.5 times for one nitride whose perfect crystal is unstable. It put in the right order all ten pairs that differ only in amount, and whose measured values differ by over 20%. None had interstitials or exchanged atoms, and none was of NiAl, TiN, Ru, Mo, Rh or Ir.", "doubts": ["Some of these results are doubtful; see the notes after them."], "results": {"r²SCAN": {"the residual resistivity, in µΩ·cm": 232, "the same from each cell alone, µΩ·cm": [263, 207, 224], "the same from η of 0.2 to 0.6 eV, µΩ·cm": 236, "the same for the perfect crystal, which should give zero, µΩ·cm": 0.3, "states at the Fermi level, per eV and atom": 0.29, "the perfect crystal's states there": 0.31}, "PBEsol": {"the residual resistivity, in µΩ·cm": 218, "the same from each cell alone, µΩ·cm": [245, 196, 212], "the same from η of 0.2 to 0.6 eV, µΩ·cm": 222, "the same for the perfect crystal, which should give zero, µΩ·cm": 0.4, "states at the Fermi level, per eV and atom": 0.32, "the perfect crystal's states there": 0.34}, "LDA": {"the residual resistivity, in µΩ·cm": 214, "the same from each cell alone, µΩ·cm": [241, 192, 209], "the same from η of 0.2 to 0.6 eV, µΩ·cm": 218, "the same for the perfect crystal, which should give zero, µΩ·cm": 0.4, "states at the Fermi level, per eV and atom": 0.32, "the perfect crystal's states there": 0.34}}, "the methods' range, as % of their mean": 8, "the resistivity over the number of defects for each 100 of all the sites, µΩ·cm": {"r²SCAN": 19, "PBEsol": 18, "LDA": 18}, "each element's rough share of the states at the Fermi level within the atoms' spheres, in r²SCAN, %": {"Co": 80, "Si": 16, "B": 4}, "the relaxed cells, in PBEsol": {"density, g/cm³": 5.19, "the perfect crystal's density, g/cm³": 5.09, "swelling over the perfect crystal with as many sites, % by volume (unsure by 0.5 points or more)": -7.2, "the largest principal strain of any cell against the perfect crystal, at equal volumes, % (unsure by up to 2 points)": 2.5, "rms move of the atoms from their sites, Å": 0.34, "shortest and typical distance from an atom of the first element to the nearest of the second, Å": {"B–B": [1.87, 3.08], "B–Co": [1.89, 2.04], "B–Si": [2.08, 2.21], "Co–Co": [2.49, 2.95], "Co–Si": [2.13, 2.23], "Si–Si": [2.33, 2.5]}}, "the first cell": {"vectors, Å": [[5.458, -7.806, 7.824], [-10.451, -7.561, -2.673], [7.882, -7.781, -10.203]], "atoms, Å": [["B", 4.31, -13.9, -6.67], ["B", -1.57, -17.11, -9.37], ["B", 1.13, -14.58, -5.99], ["B", 4.35, -16.87, -3.48], ["B", -0.76, -11.79, -8.62], ["B", 0.99, -11.72, -3.45], ["B", 3.58, -11.27, -1.61], ["B", 6.57, -8.87, -4.04], ["B", 1.7, -16.73, -1.22], ["B", 6.72, -11.65, -1.17], ["B", -1.53, -16.53, -3.39], ["B", -1.26, -14.23, -1.22], ["B", -4.21, -14.26, -1.6], ["B", 6.3, -9.42, 1.07], ["B", -4.01, -11.37, -1.08], ["B", -6.09, -11.64, -3.64], ["B", -1.18, -11.36, 1.56], ["B", 4.22, -8.85, 4.08], ["B", -3.59, -6.67, -1.05], ["B", 6.26, -11.32, -9.18], ["B", 1.57, -4.0, 1.32], ["B", 9.47, -14.08, -3.78], ["B", 1.06, -19.03, -6.85], ["B", 9.05, -16.4, -1.52], ["B", 12.46, -14.52, -3.38], ["Si", 1.54, -14.19, -9.05], ["Si", 4.17, -11.63, -6.45], ["Si", 4.11, -11.71, -9.04], ["Si", 6.65, -9.18, -6.47], ["Si", 6.74, -9.23, -8.93], ["Si", -1.04, -13.94, -8.82], ["Si", 1.23, -16.77, -6.41], ["Si", 3.88, -13.83, -3.71], ["Si", 6.76, -11.4, -3.45], ["Si", 6.72, -11.73, -6.05], ["Si", -1.52, -16.81, -6.29], ["Si", 6.71, -13.97, -1.22], ["Si", 6.25, -13.98, -3.68], ["Si", 9.84, -11.87, -1.32], ["Si", 9.4, -11.72, -3.73], ["Si", 1.84, -16.91, -3.97], ["Si", 6.91, -16.7, -1.26], ["Si", 3.99, -6.38, -6.65], ["Si", 9.46, -14.25, -1.42], ["Si", 1.44, -19.02, -1.26], ["Si", 1.73, -19.4, -3.67], ["Si", 4.19, -16.74, -1.23], ["Si", 1.48, -8.94, -6.42], ["Si", -1.03, -14.34, -6.27], ["Si", 1.67, -11.44, -6.34], ["Si", 3.93, -8.94, -3.83], ["Si", 4.07, -8.96, -6.29], ["Si", -3.76, -14.19, -6.58], ["Si", -3.78, -14.08, -9.11], ["Si", -1.02, -11.66, -6.37], ["Si", 1.36, -14.29, -3.89], ["Si", 3.82, -11.51, -3.9], ["Si", 6.68, -9.21, -1.1], ["Si", -1.33, -14.38, -3.54], ["Si", 4.25, -14.18, 1.39], ["Si", 4.27, -14.31, -1.21], ["Si", 6.71, -11.56, 1.17], ["Si", -0.97, -16.55, -1.32], ["Si", 1.85, -14.2, -1.34], ["Si", 6.89, -14.1, 1.35], ["Si", -6.58, -11.31, -6.66], ["Si", 9.35, -11.55, 1.37], ["Si", 1.62, -16.77, 1.14], ["Si", -3.78, -11.6, -6.47], ["Si", -1.28, -9.02, -3.79], ["Si", -1.13, -9.07, -6.39], ["Si", 1.44, -6.22, -3.67], ["Si", -1.13, -11.72, -3.74], ["Si", 1.28, -9.03, -1.21], ["Si", 1.29, -8.66, -3.86], ["Si", 4.13, -6.36, -1.19], ["Si", 4.06, -6.35, -3.68], ["Si", -3.87, -11.5, -4.05], ["Si", 1.83, -11.53, 1.32], ["Si", 1.46, -11.67, -1.29], ["Si", 4.15, -9.1, 1.21], ["Si", 3.84, -9.11, -1.38], ["Si", -3.79, -14.22, -3.77], ["Si", -1.28, -11.79, -1.1], ["Si", 1.68, -14.1, 1.21], ["Si", 4.07, -11.7, 4.12], ["Si", 4.24, -11.61, 1.52], ["Si", 6.62, -9.06, 4.08], ["Si", -1.2, -13.98, 0.99], ["Si", 1.35, -3.71, -3.79], ["Si", -6.41, -8.75, -3.94], ["Si", -1.03, -16.58, 1.22], ["Si", -3.94, -6.27, -4.1], ["Si", -3.86, -8.96, -3.84], ["Si", -1.37, -6.29, -1.16], ["Si", -1.36, -6.38, -3.79], ["Si", 1.12, -3.81, -1.11], ["Si", -1.1, -9.13, 1.39], ["Si", -1.2, -9.18, -1.18], ["Si", 1.37, -6.42, 1.41], ["Si", 1.32, -6.3, -1.11], ["Si", -6.33, -11.46, -1.37], ["Si", -3.79, -8.93, -1.29], ["Si", 1.93, -8.82, 4.08], ["Si", 1.51, -9.05, 1.44], ["Si", 4.19, -6.58, 3.75], ["Si", 4.12, -6.51, 1.32], ["Si", -3.77, -11.61, 1.1], ["Si", -0.98, -14.03, 3.8], ["Si", -4.05, -3.45, -1.35], ["Si", 1.48, -11.47, 3.91], ["Si", 4.15, -8.9, 6.59], ["Si", -3.71, -14.14, 3.91], ["Si", -3.81, -14.06, 1.36], ["Si", -1.07, -11.49, 3.81], ["Si", -8.99, -8.89, -3.91], ["Si", -6.66, -6.42, -1.31], ["Si", -6.47, -8.93, -1.33], ["Si", 4.15, -14.17, -8.9], ["Si", -1.51, -3.71, -1.11], ["Si", -9.03, -9.24, -1.35], ["Si", -3.85, -8.91, 1.42], ["Si", 6.54, -14.23, -6.21], ["Si", -1.08, -6.65, 1.46], ["Si", 9.23, -11.73, -6.43], ["Si", 1.54, -16.62, -8.86], ["Si", -3.7, -11.72, 3.8], ["Si", 6.5, -16.64, -3.77], ["Si", 6.36, -16.72, -6.26], ["Si", 1.52, -6.39, 4.1], ["Si", -6.5, -11.42, 1.29], ["Si", 3.85, -16.92, -6.32], ["Si", 6.86, -19.31, -3.76], ["Si", 9.41, -16.44, -3.7], ["Si", 12.11, -14.38, -1.18], ["Si", 4.15, -19.17, -3.94], ["Si", -1.2, -14.03, -11.36], ["Si", 1.48, -11.59, -8.97], ["Co", -0.13, -15.66, -10.01], ["Co", 2.89, -13.05, -10.49], ["Co", 4.96, -9.93, -10.01], ["Co", -0.22, -17.67, -7.93], ["Co", 2.72, -15.12, -7.29], ["Co", 5.7, -12.75, -7.79], ["Co", 7.76, -10.91, -7.88], ["Co", 2.43, -18.49, -5.54], ["Co", 4.85, -15.37, -5.01], ["Co", 7.94, -13.09, -4.73], ["Co", 5.43, -18.2, -2.36], ["Co", 7.91, -15.13, -2.77], ["Co", 11.13, -13.05, -2.81], ["Co", -2.28, -12.44, -9.95], ["Co", -2.3, -15.59, -7.95], ["Co", 0.58, -13.07, -7.39], ["Co", 2.98, -10.13, -7.9], ["Co", 5.15, -7.95, -7.97], ["Co", -0.11, -15.91, -4.73], ["Co", 2.73, -13.28, -5.56], ["Co", 5.42, -10.28, -4.94], ["Co", 0.2, -17.77, -2.73], ["Co", 3.01, -15.57, -2.72], ["Co", 5.12, -12.48, -2.21], ["Co", 8.33, -10.52, -1.95], ["Co", 5.59, -15.5, 0.1], ["Co", 8.18, -12.72, -0.15], ["Co", -5.2, -12.72, -7.88], ["Co", -2.32, -10.47, -7.87], ["Co", -2.43, -12.98, -5.12], ["Co", 0.33, -10.38, -4.9], ["Co", 2.74, -7.5, -5.1], ["Co", -2.79, -15.51, -2.04], ["Co", 0.13, -13.17, -2.33], ["Co", 2.29, -10.33, -2.86], ["Co", 5.43, -7.89, -2.53], ["Co", 0.37, -15.29, -0.19], ["Co", 3.19, -12.68, -0.15], ["Co", 5.1, -10.7, -0.34], ["Co", 5.54, -12.88, 2.76], ["Co", 7.82, -10.07, 2.43], ["Co", -5.27, -10.2, -5.24], ["Co", -2.58, -7.71, -5.23], ["Co", -4.79, -12.66, -2.44], ["Co", -2.59, -10.5, -2.48], ["Co", -0.02, -7.58, -2.42], ["Co", 2.83, -4.8, -2.24], ["Co", -2.96, -13.19, -0.53], ["Co", 0.15, -10.58, 0.23], ["Co", 2.7, -7.71, 0.02], ["Co", -2.36, -15.3, 2.53], ["Co", 0.18, -12.66, 2.27], ["Co", 3.04, -10.21, 2.81], ["Co", 5.62, -7.91, 2.46], ["Co", 5.3, -10.32, 5.35], ["Co", -7.58, -10.38, -2.85], ["Co", -5.04, -7.39, -2.48], ["Co", -2.94, -5.13, -2.39], ["Co", -5.12, -10.15, 0.05], ["Co", -2.42, -7.79, 0.12], ["Co", -0.17, -4.87, 0.42], ["Co", -5.42, -12.82, 2.8], ["Co", -2.57, -10.36, 2.54], ["Co", 0.19, -7.87, 2.92], ["Co", 2.78, -5.19, 2.57], ["Co", -2.34, -12.83, 5.17], ["Co", 0.16, -9.92, 5.08], ["Co", 3.12, -7.27, 5.53], ["Co", -10.23, -7.67, -2.49]]}, "notes_on_the_results": {"doubts": ["In the relaxation up to 19 of a cell's atoms on sites moved by over 0.6 Å, so many of its defects may have changed their form, and the name says only how they began."]}, "run_times": ["relaxations with the learned potential PET-MAD, and not DFT, 4 runs (207 atoms): 48 to 114 s each on 4 vCPUs (AMD EPYC).", "PBEsol test for moments, in VASP, 4 runs (207 atoms): 1,111 to 2,095 s each on 32 vCPUs (AMD EPYC).", "PBEsol relaxation, in VASP, 10 runs (207 atoms): 954 to 7,591 s each on 32 vCPUs (AMD EPYC, Intel Xeon).", "r²SCAN single point with optical matrix elements, in VASP, 6 runs (207 atoms): 1,421 to 3,655 s each on 32 vCPUs (AMD EPYC, Intel Xeon).", "PBEsol single point with optical matrix elements, in VASP, 6 runs (207 atoms): 939 to 1,943 s each on 32 vCPUs (AMD EPYC, Intel Xeon).", "LDA single point with optical matrix elements, in VASP, 6 runs (207 atoms): 1,078 to 2,534 s each on 32 vCPUs (AMD EPYC)."]}